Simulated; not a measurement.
{"formula": "Tl4CdPu3O12", "space_group": "Im-3m", "property": "relaxed structure and formation energy", "method": {"name": "r²SCAN", "program": "dft", "known_error": "On compounds of Pa to Cm in our tests, with or without rVV10, it missed over 50 measured formation enthalpies by 0.07 to 0.08 eV per atom and 147 volumes by 2.2% on average."}, "notes": ["A learned potential took the relaxation's first steps, and DFT finished it. No distortion of lower symmetry was looked for, except any that an order of spins or orbitals brings, so the crystal may be unstable against one.", "The values with spin–orbit coupling rest on a further run, with no atom moved and the spins started along c. All the others leave it out. With Pa to Cm we haven't tested the coupling's effect on the formation energy against measurement, and it can differ much between functionals and between programs.", "The hull is built from a list of measured and predicted phases of these elements, in the same method. Most of those were relaxed by a learned potential and then loosely by DFT, which in a few left the potential's cell as it was.", "In our tests the cohesive energies of Th to Cm missed by up to 1 eV per atom.", "Without spin–orbit coupling, which lowers free atoms of Tl, Pb, Bi and Po, the cohesive energy is too high.", "The density takes Pu's mass number as 244.", "A label such as O1 counts that element's sites, in the structure's order.", "Our list of phases has no other structure of this formula, so none was compared.", "A partly filled 5f shell has several states in r²SCAN, and a calculation can end in one that is up to 0.1 eV per atom above the lowest, with another gap and another ranking of the magnetic orders.", "The moments on plutonium are the spins alone, without the orbital moment, which opposes the spin and is usually as large or larger. The real moments on plutonium, and their order, may be quite different, or they may vanish.", "Plutonium has no stable isotope, so this crystal is radioactive.", "Its two gaps alone don't show whether spin–orbit coupling has inverted the bands.", "With spin–orbit coupling a gap in r²SCAN is usually too narrow, unless the bands are inverted, so it needn't be nearer the real one than the gap without.", "r²SCAN can choose the wrong magnetic order, or give one to a crystal that really has none."], "structure": {"cell": {"a": 8.563}, "sites": [["Tl", "8c", 0.25, 0.25, 0.25], ["Cd", "2a", 0, 0, 0], ["Pu", "6b", 0, 0.5, 0.5], ["O", "12d", 0.25, 0, 0.5], ["O", "12e", 0.2751, 0, 0]], "relaxed_in": "r²SCAN", "before_relaxation": {"source": "a calculated one from the Alexandria database", "space_group": "Im-3m", "cell": {"a": 8.652}, "sites": [["Tl", "8c", 0.25, 0.25, 0.25], ["Cd", "2a", 0, 0, 0], ["Pu", "6b", 0, 0.5, 0.5], ["O", "12d", 0.25, 0, 0.5], ["O", "12e", 0.2748, 0, 0]]}}, "values": {"formation_energy_eV_per_atom": -1.99, "energy_above_hull_meV_per_atom": 93, "cohesive_energy_eV_per_atom": 4.65, "band_gap_eV": 0.42, "density_g_per_cm3": 9.81, "volume_Å3_per_atom": 15.7, "magnetic_order": "ferromagnetic", "kind_of_order_is_decided_in_this_method": true, "net_moment_μB_per_formula_unit": 6.0, "formation_energy_with_spin_orbit_eV_per_atom": -2.021, "band_gap_with_spin_orbit_eV": 0.18, "dimensions_of_bonding": 3, "is_polar": false, "nearest_neighbours_Å": {"Pu–O": 1.93, "Cd–O": 2.36, "Tl–O": 3.03}, "neighbours": {"Tl": "12 O (6 at 3.03 and 6 at 3.04 Å) [TlO₁₂ cuboctahedron]", "Cd": "6 O at 2.36 Å [CdO₆ octahedron]", "Pu": "6 O (2 at 1.93 and 4 at 2.14 Å) [PuO₆ octahedron, uneven bonds]", "O1": "2 Pu at 2.14 Å (180° apart) and 4 Tl at 3.03 Å", "O2": "1 Pu at 1.93 Å, 1 Cd at 2.36 Å and 4 Tl at 3.04 Å"}, "shortest_distances_of_other_pairs_Å": {"Tl–Cd": 3.71, "Tl–Pu": 3.71}, "lowest_mixture_of_other_formulas": [{"formula": "PuO2", "space_group": "Fm-3m", "share_of_atoms": 0.45, "formation_energy_eV_per_atom": -3.581, "structure_is_from": "the Materials Project"}, {"formula": "Tl2O3", "space_group": "Ia-3", "share_of_atoms": 0.333, "formation_energy_eV_per_atom": -0.783, "structure_is_from": "the Materials Project"}, {"formula": "Tl4O3", "space_group": "P2_1/m", "share_of_atoms": 0.117, "formation_energy_eV_per_atom": -0.727, "structure_is_from": "the Materials Project"}, {"formula": "CdO", "space_group": "Fm-3m", "share_of_atoms": 0.1, "formation_energy_eV_per_atom": -1.257, "structure_is_from": "the Materials Project"}], "energy_above_that_mixture_meV_per_atom": 93}, "notes_on_the_results": {"notes": ["Through its 12 O, Tl shares faces with 6 Tl, 2 Cd and 6 Pu, and corners with 12 Tl. Through its 6 O, Cd shares faces with 8 Tl, and corners with 6 Pu. Through its 6 O, Pu shares faces with 8 Tl, and corners with 2 Cd and 4 Pu (Pu–O–Pu 180°).", "The formation energy is relative to hcp Tl, hcp Cd, distorted δ-Pu (not its usual form, antiferromagnetic in r²SCAN, unlike the real metal) and O₂ molecules.", "Whether the band gap is direct is left open, since the calculated cell is nearly 4 copies of a smaller one, whose bands it folds together. r²SCAN puts the filled 5f levels of plutonium too high and the empty ones too low, so the real gap may be much wider than r²SCAN's, as it was by 1.5 to 2 eV in our tests of three dioxides."]}, "run_times": {"relaxation_and_ground_state": ["The learned potential PET-OMat, first guess at the structure, which DFT may not use (20 atoms): 8 s on 4 vCPUs (Intel Xeon).", "r²SCAN single point, 5 runs (20 atoms): from 13 s (4×4×4 k-mesh, light settings) to 48 s (5×5×5 k-mesh, spin-polarised) on 4 vCPUs (Intel Xeon), summing to 2.9 min.", "r²SCAN single point, 14 runs (spin-polarised): from 16 s (20 atoms, 3×3×3 k-mesh) to 13 min (80 atoms, 64 k-points) on 16 vCPUs (Intel Xeon), summing to 31 min.", "r²SCAN relaxation, 2 runs (spin-polarised, 4 steps): 42 s (20 atoms, 4×4×4 k-mesh) and 8.5 min (40 atoms, 128 k-points) on 16 vCPUs (Intel Xeon).", "r²SCAN single point with band energies, 2 runs (20 atoms, 256 k-points, spin-polarised): 32 s (bands at 15 k-points) and 35 s (bands at 29 k-points) on 16 vCPUs (Intel Xeon).", "r²SCAN single point with band energies (20 atoms, 32 k-points, bands at 12 k-points, spin-polarised): 54 s on 4 vCPUs (Intel Xeon).", "r²SCAN+SOC single point with band energies, 2 runs (20 atoms, 32 k-points): 3.9 min (bands at 12 k-points) and 11 min (with a search for the band edges over many further k-points) on 16 vCPUs (Intel Xeon).", "Together these used 15 vCPU-hours."]}}